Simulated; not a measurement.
{"formula": "RbK2CoO4", "space_group": "I-42m", "property": "magnetocrystalline anisotropy and orbital moments", "method": {"name": "r²SCAN with spin–orbit coupling, in the projected form, by second variation", "program": "dft", "known_error": "Our tests hardly cover such a crystal, and so don't give its error. r²SCAN has no unique form for spins that can tilt. On 60 random magnets with small cells, in the DFT code but with older PAW data and coarser k-meshes, the spin–orbit part in its multicollinear form, which we trust less, differed from the projected form's by a median of 21%, and had the other sign for 6. In the projected form, second variation came within 10% of self-consistent runs for 56 of the 58 of those that had both."}, "notes": ["In the calculated order, spins are opposed in half of the Co–Co pairs at 5.80 Å and in all at 6.37 Å. The real crystal's pattern can be another.", "None of the insulators with first-row d³ or high-spin d⁵ ions that we set against measurement had a measured anisotropy over 0.3 meV per magnetic atom. Where the calculated one was larger, PBE and r²SCAN have differed by as much as a factor of two or three.", "The anisotropy is for 0 K, and includes the dipolar energy. We haven't tested the orbital moments against measurements.", "The remaining notes are on the crystal's structure and ground state.", "In our tests on oxides, the gap in r²SCAN with a U missed measured ones by 0.5 eV on average, and was about as often too wide as too narrow.", "r²SCAN+U can choose the wrong magnetic order, or give one to a crystal that really has none."], "caution": "Some of these results are doubtful; see the notes after them.", "values": {"anisotropy_constant_MJ_per_m3": 1.57, "anisotropy_energy_meV_per_magnetic_atom": 1.5, "easy_axis": "c", "direction_is_clear_of_the_known_error": null, "orbital_moments_μB": {"spins along c": {"Co": 0.009, "O": 0.006}, "spins along a": {"Co": 0.032, "O": 0.004}}}, "structure": {"cell": {"a": 6.367, "c": 7.318}, "sites": [["Rb", "2a", 0, 0, 0], ["K", "4d", 0, 0.5, 0.25], ["Co", "2b", 0, 0, 0.5], ["O", "8i", 0.1725, 0.1725, 0.3949]], "relaxed_in": "r²SCAN+U (U = 2.3 eV on Co)", "starting_structure": "a calculated one from the Alexandria database"}, "ground_state": {"method": "r²SCAN+U", "program": "dft", "energy_above_hull_meV_per_atom": 88, "magnetic_order": "antiferromagnetic"}, "notes_on_the_results": {"notes": ["These values may be far off, even in sign, since it is an insulator whose Co has 4 of one spin's d orbitals, and none of the other's, over 80% full.", "Spin–orbit coupling is added to the collinear state by second variation. In r²SCAN the spin moments within atomic spheres are Co ±2.28, O ±0.30 μB. This calculation leaves out the U, so its moments and gap differ from the ground state's. The magnetic atoms are taken to be those of Co. Without spin–orbit coupling, and on a rough k-mesh, the gap is about 1.2 eV.", "The easy axis comes out as c. Spins at right angles to it, along a, cost 1.46 meV per magnetic atom more, so K = 1.57 MJ/m³.", "In meV per magnetic atom, the energy along a less that along c is made of +1.47 from spin–orbit coupling in second variation and −0.02 from the dipolar fields between the atoms (without a sample's shape). Half the change in each element's spin–orbit energy is Rb +0.00, K −0.01, Co +1.47, O +0.01. That splits what two elements cause together equally between them, and would add up to the first part if second order were exact.", "Orbital moments are means over a site's atoms, projected on orthogonalised (Löwdin) atomic orbitals, in second variation, and positive where parallel to the atom's spin.", "The dipolar part is summed over the spin density of the run without spin–orbit coupling. It leaves out each atom's field on itself, taking an atom to be all the points that lie nearest to it. With touching spheres as the atoms, it would be −0.01 meV per magnetic atom, in place of −0.02.", "In its projected form, r²SCAN sees the spin density only along the direction that is being tested, so a tilt of the spins away from that direction has no exchange field.", "The finest k-mesh has 128 points, with a smearing of 0.05 eV. The directions are compared by their free energies at that smearing. The PAW data and the cutoff, of 594 eV, are the defaults of the DFT code."]}, "run_times": {"this_property": ["r²SCAN single point (32 atoms, 16 k-points, spin-polarised): 23 s on 8 vCPUs (Intel Xeon).", "NumPy and SciPy, dipolar sum over the spin density: 53 s on 8 vCPUs (Intel Xeon).", "r²SCAN single point with force-theorem magnetic anisotropy, continued from the converged state, 2 runs (32 atoms, 16 k-points, spin-polarised): 3.0 min and 7.5 min (128-point k-mesh for the non-self-consistent bands) on 8 vCPUs (Intel Xeon).", "Together these used 94 vCPU-minutes."]}}